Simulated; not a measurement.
{"material": "amorphous SiO₂/largely crystalline HfO₂ with an oxide layer of Nb", "family": "dipole layers between amorphous silica and largely crystalline hafnia", "design": {"dopant": "Nb", "codopant": null, "share": 50}, "added_cations_1e14_per_cm2": {"Nb": 7.26}, "method": "Learned potentials made this structure. NEP89 quenched the two films, and PET-MAD relaxed them, and then, with every mass set to 25 u, melted the middle of the stack at 5000 K, held it at 3200 K for 4.5 ps, cooled it to 1400 K in 9 ps and then to 100 K, and relaxed it. r²SCAN at 500 eV (PAW, Γ point, dipole correction) then relaxed it for up to 12 steps, towards 0.12 eV/Å. Atoms tagged 0 stayed where the potentials put them, and those tagged 2 moved as one body. The undoped stacks' and crystalline oxides' values were calculated beforehand in the DFT code, with the same PAW files. A threshold shift is the vacuum step of a blank, which is the same stack with a layer of HfO₂, less this stack's.", "check_against_measurements": "This method missed its check: for six elements, differences between mean shifts were 0.32 V off, where 0.25 was allowed and predicting no change gives 0.44. That supports a large change's direction, and not its size. The other quantities are unchecked. No measured shift was compared for Nb.", "limits": "There is no silicon channel, gate metal or fixed charge, and the layer was put at the interface by hand. The potentials have no explicit long-range electrostatics. PET-MAD's energies favour large dipoles more than r²SCAN's do, so it probably exaggerates differences between layers. The slab's free faces can set its gap. The melt's height is fixed by an assumed volume for each oxide, which the added thickness mostly repeats.", "note": "This is one small glass. Its step scatters from glass to glass by 0.6 to 1.2 V, depending on the layer, so only the mean of many is a prediction. A state's shares are as the DFT code divides it among the atoms, and another division would give other shares.", "zero_of_the_shifts": "The blank only adds HfO₂ to HfO₂, which should shift nothing, yet its vacuum step lies 0.26 ± 0.05 V from that of the stack with no layer, for an unknown cause. So the zero of these shifts is unsure by about that much, and those from the blank were mostly more negative than the measured ones. This layer's mean shift is negative from the blank and positive from the stack with no layer, so the calculation doesn't show which way it moves a threshold.", "threshold_shift_of_all_cells_V": {"mean": -0.194, "standard_error": 0.054, "cells": 128, "mean_from_the_stack_with_no_layer": 0.071}, "r2SCAN": {"vacuum_step_hafnia_less_silica_eV": -1.685, "slab_gap_eV": 3.401, "highest_filled_state_shares": {"O": 0.95, "Si": 0.0, "Hf": 0.03, "Nb": 0.02}, "lowest_empty_state_shares": {"O": 0.31, "Si": 0.0, "Hf": 0.04, "Nb": 0.64}, "threshold_shift_V": 0.54, "largest_force_left_eV_per_angstrom": 0.092, "dopants": {"Nb": {"effective_coordination_number": 4.79, "oxygen_bond_angstrom": 1.923, "share_of_its_oxygens_on_Si": 0.29, "share_of_its_oxygens_on_Hf": 0.53}}, "Si_O_Si_bridges": 43, "oxygens_on_one_Si": 10, "O_O_bonds": 0}, "structure_from_the_learned_potentials": {"cell_angstrom": [10.5, 10.5, 30.0], "elements": "O O O O O O O O O Si O O Si Si O Si Si Si O O O O O O O Si O O O O O Si O O O O O O O O O O Si Si Si O Si O O O Si O O O Si Si O O Si Si Si O Si O Si Si O O Si O Si Si O Hf O O Hf Hf Hf O O Hf Hf O O O O Hf O O O O Hf Hf Hf Hf Hf O O O O Hf Hf O O O Hf O Hf O O O Hf Hf O O Hf O O Hf O Hf O O O Hf Hf O O O O O O Hf O O O O O O O O O O Nb O O O O O O Nb O O O Nb O O Nb O O Nb O Nb O O O Nb Nb O O O", "tags": "0110111011010100010100100010011100100001110011011111110100010000010011112111221212211112112211111122211222221222112122222212122111112212221211111111111111111111111111111111", "positions_angstrom": [[2.528, 2.356, 7.87], [2.458, 8.215, 10.918], [10.358, 0.172, 10.779], [9.384, 2.866, 5.597], [3.954, 3.982, 12.272], [10.358, 4.494, 12.315], [5.341, 9.66, 13.099], [5.701, 1.542, 8.255], [4.771, 2.02, 10.655], [1.419, 7.376, 9.998], [9.777, 0.232, 5.867], [9.039, 6.611, 12.075], [1.121, 2.605, 8.644], [1.153, 1.053, 11.27], [4.651, 5.591, 5.327], [5.046, 5.304, 8.482], [5.757, 1.38, 6.642], [0.036, 9.694, 9.51], [10.267, 6.33, 7.683], [9.002, 2.29, 12.341], [6.161, 8.542, 7.985], [0.676, 4.146, 8.487], [4.384, 4.689, 14.706], [8.3, 8.687, 6.315], [2.06, 7.514, 8.468], [2.782, 2.344, 6.251], [4.012, 1.622, 13.163], [6.246, 7.569, 5.542], [6.214, 5.723, 7.45], [10.494, 8.156, 10.012], [1.607, 9.979, 9.049], [9.996, 5.624, 11.254], [2.756, 3.814, 5.563], [6.211, 10.37, 6.168], [7.359, 2.384, 10.183], [10.495, 1.789, 7.802], [9.468, 9.701, 8.321], [2.093, 6.323, 6.158], [4.251, 1.66, 6.029], [4.236, 9.386, 9.435], [1.23, 2.288, 10.216], [6.288, 8.547, 10.77], [6.706, 8.83, 6.488], [8.045, 3.649, 6.184], [2.824, 9.627, 10.122], [6.373, 2.695, 12.589], [3.29, 5.213, 6.146], [7.836, 8.685, 12.964], [2.584, 0.26, 11.241], [4.889, 6.691, 9.385], [3.17, 4.579, 13.572], [5.552, 4.05, 9.314], [7.264, 0.335, 11.717], [6.596, 6.274, 16.405], [1.117, 7.121, 7.197], [7.57, 1.919, 11.748], [1.428, 1.684, 5.602], [7.371, 4.934, 5.355], [9.78, 4.975, 8.449], [4.802, 2.609, 12.167], [6.162, 5.963, 5.844], [6.855, 2.518, 6.207], [9.676, 9.382, 6.75], [8.59, 4.231, 7.623], [10.389, 1.69, 6.171], [5.435, 8.25, 9.412], [3.717, 4.89, 7.676], [0.492, 8.458, 6.505], [6.621, 9.416, 12.15], [9.186, 5.205, 9.925], [5.869, 2.484, 9.548], [9.027, 7.672, 13.299], [3.535, 9.063, 24.673], [7.205, 9.266, 19.3], [4.044, 3.487, 17.157], [0.449, 10.047, 16.781], [1.786, 2.663, 24.242], [1.787, 7.912, 24.24], [10.181, 9.087, 18.261], [7.038, 6.622, 24.609], [3.503, 5.382, 20.958], [3.535, 5.248, 23.142], [5.286, 7.911, 24.241], [1.165, 7.854, 19.118], [5.833, 0.33, 18.861], [7.025, 5.387, 21.021], [3.45, 7.933, 20.421], [0.04, 10.498, 23.142], [10.456, 5.782, 20.968], [9.013, 4.866, 16.66], [0.034, 3.813, 24.666], [5.285, 9.378, 22.853], [3.488, 3.932, 19.205], [5.385, 1.528, 20.609], [5.194, 6.842, 20.392], [5.55, 1.797, 17.245], [6.989, 4.159, 19.312], [7.113, 0.15, 21.009], [0.037, 6.624, 24.609], [3.537, 1.373, 24.615], [1.787, 4.127, 22.851], [1.705, 1.015, 17.176], [3.795, 9.59, 18.933], [8.788, 9.382, 22.849], [1.788, 1.4, 22.661], [8.789, 6.653, 22.655], [8.786, 2.661, 24.235], [0.037, 9.065, 24.667], [1.964, 1.358, 20.462], [7.033, 3.812, 24.662], [5.283, 1.399, 22.655], [7.037, 1.372, 24.606], [8.708, 1.473, 20.418], [1.869, 6.628, 20.522], [5.286, 6.65, 22.657], [1.588, 6.892, 15.43], [5.284, 2.662, 24.236], [8.786, 4.13, 22.848], [8.792, 1.402, 22.653], [0.036, 5.247, 23.14], [1.789, 6.649, 22.657], [7.036, 10.495, 23.14], [2.597, 0.792, 15.361], [3.536, 3.814, 24.668], [3.673, 6.197, 16.836], [7.035, 5.247, 23.14], [3.536, 10.496, 23.146], [0.051, 2.206, 17.082], [0.051, 0.897, 21.0], [7.602, 1.526, 16.764], [2.141, 5.557, 18.753], [1.92, 2.622, 18.912], [1.789, 9.376, 22.849], [8.788, 7.914, 24.237], [6.974, 7.837, 20.746], [3.536, 6.622, 24.612], [0.036, 1.372, 24.612], [5.284, 4.128, 22.846], [5.231, 5.377, 18.955], [7.037, 9.063, 24.666], [9.285, 8.308, 20.108], [7.072, 2.722, 20.834], [10.393, 7.25, 17.182], [3.693, 0.128, 20.834], [1.922, 7.019, 17.386], [3.592, 2.668, 20.826], [5.341, 2.848, 19.106], [1.808, 3.79, 13.993], [8.24, 5.89, 18.896], [2.972, 8.973, 14.071], [8.824, 0.094, 18.979], [8.874, 2.867, 16.84], [0.098, 8.204, 13.29], [5.4, 8.308, 18.885], [1.68, 10.422, 19.043], [1.846, 7.606, 13.798], [9.464, 2.995, 14.894], [8.775, 7.073, 14.795], [8.475, 6.635, 16.63], [6.567, 3.753, 17.134], [5.297, 0.676, 15.564], [5.044, 5.049, 16.459], [2.749, 6.104, 13.111], [8.696, 6.644, 20.56], [0.97, 1.48, 12.796], [8.198, 8.394, 17.683], [3.717, 0.806, 17.798], [4.05, 0.182, 14.323], [0.012, 3.009, 13.416], [8.671, 2.991, 18.906], [1.016, 6.012, 10.728], [2.903, 8.568, 17.399]]}, "structure_after_r2SCAN": {"cell_angstrom": [10.5, 10.5, 30.0], "elements": "O O O O O O O O O Si O O Si Si O Si Si Si O O O O O O O Si O O O O O Si O O O O O O O O O O Si Si Si O Si O O O Si O O O Si Si O O Si Si Si O Si O Si Si O O Si O Si Si O Hf O O Hf Hf Hf O O Hf Hf O O O O Hf O O O O Hf Hf Hf Hf Hf O O O O Hf Hf O O O Hf O Hf O O O Hf Hf O O Hf O O Hf O Hf O O O Hf Hf O O O O O O Hf O O O O O O O O O O Nb O O O O O O Nb O O O Nb O O Nb O O Nb O Nb O O O Nb Nb O O O", "tags": "0110111011010100010100100010011100100001110011011111110100010000010011112111221212211112112211111122211222221222112122222212122111112212221211111111111111111111111111111111", "positions_angstrom": [[2.528, 2.356, 7.87], [2.45, 8.194, 10.925], [10.363, 0.164, 10.77], [9.384, 2.866, 5.597], [3.956, 3.915, 12.231], [10.314, 4.578, 12.43], [5.34, 9.628, 13.007], [5.701, 1.542, 8.255], [4.8, 1.967, 10.658], [1.415, 7.359, 9.998], [9.777, 0.232, 5.867], [8.979, 6.646, 12.001], [1.121, 2.605, 8.644], [1.16, 1.04, 11.257], [4.651, 5.591, 5.327], [5.046, 5.304, 8.482], [5.757, 1.38, 6.642], [0.044, 9.685, 9.505], [10.267, 6.33, 7.683], [9.041, 2.326, 12.252], [6.161, 8.542, 7.985], [0.676, 4.146, 8.487], [4.388, 4.542, 14.677], [8.3, 8.687, 6.315], [2.06, 7.514, 8.468], [2.782, 2.344, 6.251], [4.055, 1.594, 13.201], [6.246, 7.569, 5.542], [6.214, 5.723, 7.45], [10.498, 8.15, 10.003], [1.621, 9.966, 9.057], [9.969, 5.618, 11.268], [2.756, 3.814, 5.563], [6.211, 10.37, 6.168], [7.367, 2.369, 10.157], [10.495, 1.789, 7.802], [9.468, 9.701, 8.321], [2.093, 6.323, 6.158], [4.251, 1.66, 6.029], [4.258, 9.364, 9.478], [1.241, 2.283, 10.215], [6.366, 8.532, 10.744], [6.706, 8.83, 6.488], [8.045, 3.649, 6.184], [2.834, 9.604, 10.136], [6.403, 2.663, 12.575], [3.29, 5.213, 6.146], [7.836, 8.671, 13.024], [2.59, 0.244, 11.25], [4.899, 6.686, 9.391], [3.181, 4.504, 13.536], [5.536, 4.041, 9.318], [7.333, 0.314, 11.722], [6.6, 6.022, 16.398], [1.117, 7.121, 7.197], [7.599, 1.906, 11.714], [1.428, 1.684, 5.602], [7.371, 4.934, 5.355], [9.78, 4.975, 8.449], [4.828, 2.556, 12.168], [6.162, 5.963, 5.844], [6.855, 2.518, 6.207], [9.676, 9.382, 6.75], [8.59, 4.231, 7.623], [10.389, 1.69, 6.171], [5.461, 8.238, 9.42], [3.717, 4.89, 7.676], [0.492, 8.458, 6.505], [6.672, 9.395, 12.129], [9.192, 5.154, 9.934], [5.87, 2.478, 9.546], [9.003, 7.607, 13.304], [3.558, 8.758, 24.645], [7.232, 8.969, 19.29], [4.09, 3.202, 17.117], [0.477, 9.776, 16.752], [1.809, 2.357, 24.215], [1.81, 7.606, 24.213], [10.206, 8.814, 18.226], [7.061, 6.317, 24.582], [3.527, 5.079, 20.928], [3.558, 4.942, 23.115], [5.309, 7.605, 24.214], [1.164, 7.543, 19.095], [5.868, 0.046, 18.832], [7.065, 5.084, 20.989], [3.461, 7.623, 20.386], [0.063, 10.192, 23.114], [10.469, 5.478, 20.945], [9.018, 4.621, 16.625], [0.057, 3.508, 24.639], [5.308, 9.072, 22.826], [3.508, 3.631, 19.16], [5.406, 1.233, 20.576], [5.21, 6.544, 20.371], [5.58, 1.509, 17.219], [7.012, 3.863, 19.274], [7.139, -0.148, 20.982], [0.06, 6.318, 24.581], [3.561, 1.068, 24.588], [1.81, 3.822, 22.823], [1.718, 0.762, 17.145], [3.816, 9.296, 18.91], [8.812, 9.076, 22.822], [1.812, 1.095, 22.633], [8.813, 6.347, 22.627], [8.809, 2.355, 24.208], [0.06, 8.76, 24.639], [1.985, 1.053, 20.427], [7.056, 3.506, 24.634], [5.306, 1.093, 22.627], [7.06, 1.066, 24.578], [8.73, 1.185, 20.38], [1.887, 6.317, 20.49], [5.309, 6.344, 22.63], [1.64, 6.724, 15.406], [5.308, 2.356, 24.208], [8.809, 3.825, 22.82], [8.815, 1.096, 22.626], [0.059, 4.941, 23.113], [1.812, 6.344, 22.63], [7.06, 10.19, 23.112], [2.601, 0.648, 15.342], [3.559, 3.509, 24.641], [3.676, 5.885, 16.871], [7.058, 4.942, 23.113], [3.559, 10.191, 23.119], [0.068, 1.96, 17.042], [0.071, 0.621, 20.965], [7.629, 1.263, 16.731], [2.134, 5.243, 18.74], [1.943, 2.316, 18.872], [1.812, 9.07, 22.821], [8.811, 7.608, 24.21], [6.996, 7.532, 20.735], [3.559, 6.317, 24.585], [0.06, 1.067, 24.585], [5.307, 3.823, 22.819], [5.259, 5.09, 18.93], [7.06, 8.758, 24.638], [9.284, 8.017, 20.072], [7.086, 2.426, 20.805], [10.399, 6.976, 17.142], [3.718, -0.173, 20.81], [1.928, 6.726, 17.369], [3.613, 2.372, 20.786], [5.361, 2.558, 19.081], [1.815, 3.735, 13.974], [8.256, 5.616, 18.856], [2.998, 8.854, 14.031], [8.851, -0.195, 18.953], [8.889, 2.615, 16.801], [0.084, 8.098, 13.337], [5.424, 8.02, 18.887], [1.7, 10.114, 19.026], [1.848, 7.496, 13.79], [9.468, 2.787, 14.862], [8.738, 6.898, 14.757], [8.483, 6.392, 16.588], [6.605, 3.488, 17.123], [5.3, 0.429, 15.536], [5.071, 4.8, 16.44], [2.776, 6.03, 13.07], [8.712, 6.344, 20.529], [0.972, 1.462, 12.784], [8.208, 8.122, 17.651], [3.736, 0.505, 17.777], [4.044, 0.07, 14.259], [0.014, 2.984, 13.396], [8.698, 2.707, 18.884], [0.992, 6.002, 10.734], [2.922, 8.259, 17.393]]}, "run_times": ["melt and quench of 2 cells with the learned potential PET-MAD, 64 runs (172 atoms): 2,460 to 5,323 s each on 4 vCPUs (AMD EPYC, Intel Xeon).", "r²SCAN relaxation, 128 runs (172 atoms): 103 to 619 s each on 16 vCPUs (AMD EPYC, Intel Xeon).", "HSE06 single point, 4 runs (172 atoms): 422 to 573 s each on 16 vCPUs (AMD EPYC)."]}